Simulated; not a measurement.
{"formula": "CaNiTi(PO4)3", "space_group": "R3c", "property": "electric field gradients and quadrupole couplings", "method": {"name": "r²SCAN+U (U = 2.4 eV on Ni and 1.4 eV on Ti)", "program": "our DFT code", "known_error": "In our tests on 74 crystals, none a known magnet or with a U, 83 quadrupole couplings lay typically 10% from the measured ones, but small ones can be far off, and in four salts with nearly degenerate d orbitals Fe's Mössbauer splittings were mostly 1.6 to 3 times too large."}, "notes": ["The gradients are for atoms at rest. Vzz is the tensor's principal value of largest size. A coupling is the size of eQVzz/h, for the isotope's tabulated quadrupole moment Q (Stone, IAEA, INDC(NDS)-0833, 2021). A site's number counts its element's sites in the structure's order.", "The gradient at Ni is less sure than the known error says. In our repeats of gradients over 0.3 × 10²¹ V/m² that passed our other checks, our DFT code's and VASP's sizes differed by over a quarter at 17 of 48 sites of Ni and 12 of 44 of Ir, against 4% of all others.", "The gradients are those of the magnetic state, whose order, uneven filling of the orbitals or slight distortion can give a site a gradient or an asymmetry that the structure's symmetry forbids. Where it makes a site's atoms differ, the largest is given. An NQR line leaves out the hyperfine field of that order, which would split it.", "The remaining notes are on the crystal's structure and ground state.", "r²SCAN+U can choose the wrong magnetic order, or give one to a crystal that really has none."], "caution": "The crystal's structure or ground state is in some doubt; see the notes after the results.", "structure": {"cell": {"a": 8.522, "c": 21.674}, "sites": [["Ca", "6a", 0, 0, -0.0005], ["Ni", "6a", 0, 0, 0.1426], ["Ti", "6a", 0, 0, 0.3507], ["P", "18b", 0.0441, 0.3791, 0.4127], ["O", "18b", 0.0275, 0.2087, 0.6873], ["O", "18b", 0.0304, 0.1909, 0.4125], ["O", "18b", 0.1541, 0.4722, 0.4714], ["O", "18b", 0.1682, 0.4792, 0.7483]], "relaxed_in": "r²SCAN+U (U = 2.4 eV on Ni and 1.4 eV on Ti)", "starting_structure": "a calculated one from the Materials Project"}, "values": {"sites": {"Ca": {"Vzz_1e21_V_per_m2": -5.36, "asymmetry": 0.0, "isotope": "43Ca", "quadrupole_coupling_size_MHz": 5.29, "highest_NQR_line_MHz": 1.13}, "Ni": {"Vzz_1e21_V_per_m2": 0.26, "asymmetry": 0.0, "isotope": "61Ni", "quadrupole_coupling_size_MHz": 1.03, "highest_NQR_line_MHz": 0.516}, "Ti": {"Vzz_1e21_V_per_m2": -0.14, "asymmetry": 0.0, "Vzz_axis": "along c", "isotope": "49Ti", "quadrupole_coupling_size_MHz": 0.835, "highest_NQR_line_MHz": 0.179}, "P": {"Vzz_1e21_V_per_m2": 1.51, "asymmetry": 0.67}, "O1": {"Vzz_1e21_V_per_m2": 10.2, "asymmetry": 0.6, "isotope": "17O", "quadrupole_coupling_size_MHz": 6.33, "highest_NQR_line_MHz": 1.79}, "O2": {"Vzz_1e21_V_per_m2": 9.42, "asymmetry": 0.39, "isotope": "17O", "quadrupole_coupling_size_MHz": 5.83, "highest_NQR_line_MHz": 1.7}, "O3": {"Vzz_1e21_V_per_m2": 9.47, "asymmetry": 0.12, "isotope": "17O", "quadrupole_coupling_size_MHz": 5.87, "highest_NQR_line_MHz": 1.75}, "O4": {"Vzz_1e21_V_per_m2": 9.62, "asymmetry": 0.77, "isotope": "17O", "quadrupole_coupling_size_MHz": 5.96, "highest_NQR_line_MHz": 1.64}}}, "ground_state": {"method": "r²SCAN+U", "program": "our DFT code", "energy_above_hull_meV_per_atom": 64, "magnetic_order": "ferromagnetic"}, "notes_on_the_results": {"notes": ["At Ca, Ni, P, O1, O2, O3 and O4, a coarser mesh of k-points may change the gradient by up to a quarter, or by 0.04 × 10²¹ V/m² where it is small.", "The remaining notes are on the crystal's structure and ground state.", "The gap depends on the magnetic order: on the k-points of the final runs in r²SCAN+U, an order with opposed spins at +5.3 meV per Ni has a gap of about 0.5 eV, where the given order has none.", "The electrons with a U may settle in several states, and this is the lowest that a search found in this cell.", "The crystal comes out as a metal with its U, which suits insulators: a U favours moments, and an order of charges or orbitals that would open a gap can be missed."]}, "run_times": {"this_property": ["Our DFT code, r²SCAN+U single point with electric field gradients, 2 runs (36 atoms, spin-polarised): 82 s (5×5×5 k-mesh) and 1.9 min (6×6×6 k-mesh) on 16 vCPUs (AMD EPYC)."]}}